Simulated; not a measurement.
{"material": "amorphous SiO₂/largely crystalline HfO₂ with an oxide layer of 75% Al and 25% Gd", "family": "dipole layers between amorphous silica and largely crystalline hafnia", "design": {"dopant": "Al", "codopant": "Gd", "share": 25}, "added_cations_1e14_per_cm2": {"Al": 5.44, "Gd": 1.81}, "method": "Learned potentials made this structure. NEP89 quenched the two films, and PET-MAD relaxed them, and then, with every mass set to 25 u, melted the middle of the stack at 5000 K, held it at 3200 K for 4.5 ps, cooled it to 1400 K in 9 ps and then to 100 K, and relaxed it. r²SCAN in VASP at 420 eV (PAW, Γ point, dipole correction) then relaxed it for up to 12 steps, towards 0.12 eV/Å. Atoms tagged 0 stayed where the potentials put them, and those tagged 2 moved as one body. A threshold shift is the vacuum step of a blank, which is the same stack with a layer of HfO₂, less this stack's. The learned potential is poor for open 4f shells, so it melted Y in place of Gd, and only the DFT relaxation tells the two apart. There Gd is trivalent, with its 4f electrons held in the core, so their levels are left out of the gap. Our DFT code has no PAW file of Eu, Gd or Yb with 4f in the core, so VASP calculated these cells. The undoped ones are our DFT code's.", "check_against_measurements": "This method missed its check: for six elements, differences between mean shifts were 0.32 V off, where 0.25 was allowed and predicting no change gives 0.44. That supports a large change's direction, and not its size. The other quantities are unchecked. Measured with Al alone, in other stacks: +40 mV for each 10¹⁴/cm² (Suarez-Segovia et al., IEEE Electron Device Letters), and +0.12 V for 0.56 nm of its oxide (Zheng et al., IEEE Transactions on Electron Devices, 2022). Measured with Gd alone, in other stacks: about −0.35 V from a cap of unknown dose, though +0.11 V without the gate's silicon overlayer (Caraveo-Frescas et al., Applied Physics Letters, 2012).", "limits": "There is no silicon channel, gate metal or fixed charge, and the layer was put at the interface by hand. The potentials have no explicit long-range electrostatics. PET-MAD's energies favour large dipoles more than r²SCAN's do, so it probably exaggerates differences between layers. The slab's free faces can set its gap. The melt's height is fixed by an assumed volume for each oxide, which the added thickness mostly repeats.", "note": "This is one small glass. Its step scatters from glass to glass by 0.6 to 1.2 V, depending on the layer, so only the mean of many is a prediction. A state's shares are of its weight inside VASP's PAW spheres, and another division would give other shares.", "zero_of_the_shifts": "The blank only adds HfO₂ to HfO₂, which should shift nothing, yet its vacuum step lies 0.26 ± 0.05 V from that of the stack with no layer, for an unknown cause. So the zero of these shifts is unsure by about that much, and those from the blank were mostly more negative than the measured ones. This layer's mean shift is negative from the blank and positive from the stack with no layer, so the calculation doesn't show which way it moves a threshold.", "threshold_shift_of_all_cells_V": {"mean": -0.094, "standard_error": 0.076, "cells": 127, "mean_from_the_stack_with_no_layer": 0.171}, "r2SCAN": {"vacuum_step_hafnia_less_silica_eV": -0.736, "slab_gap_eV": 4.384, "highest_filled_state_shares": {"O": 0.93, "Si": 0.0, "Hf": 0.03, "Al": 0.01, "Gd": 0.04}, "lowest_empty_state_shares": {"O": 0.18, "Si": 0.01, "Hf": 0.78, "Al": 0.02, "Gd": 0.01}, "threshold_shift_V": -0.823, "largest_force_left_eV_per_angstrom": 0.095, "dopants": {"Al": {"effective_coordination_number": 4.22, "oxygen_bond_angstrom": 1.794, "share_of_its_oxygens_on_Si": 0.3, "share_of_its_oxygens_on_Hf": 0.6}, "Gd": {"effective_coordination_number": 6.22, "oxygen_bond_angstrom": 2.338, "share_of_its_oxygens_on_Si": 0.09, "share_of_its_oxygens_on_Hf": 0.82}}, "Si_O_Si_bridges": 44, "oxygens_on_one_Si": 7, "O_O_bonds": 0}, "structure_from_the_learned_potentials": {"cell_angstrom": [10.5, 10.5, 29.0], "elements": "O O Si O O O O Si Si O O Si O O O Si O O Si Si Si O O Si O O O Si O O Si Si O O O O O Si Si O O O Si Si O O Si O O Si O O O O O O O O O Si O Si Si O O O O Si Si O O Si O Hf O Hf O Hf Hf O O Hf Hf O O O O Hf O O O O O O O Hf O Hf O Hf O Hf O O Hf O O Hf O O O Hf O Hf O O O O O Hf O O O Hf O O O O Hf Hf O Hf Hf Hf O O O Hf O O O O O Hf O O O Al O Gd Al O O Al Gd Al O O O O Al O Al O", "tags": "01110100010100111001001000001100110001001010111011101010000110101111011111221112112122221122211211111212211122222222111112111212122112122221122211111111111111111111", "positions_angstrom": [[2.293, 9.936, 7.434], [7.736, 0.634, 10.422], [5.942, 7.009, 12.039], [3.609, 4.461, 11.688], [10.026, 10.475, 7.639], [10.065, 9.473, 16.157], [7.614, 9.796, 6.33], [3.198, 8.731, 6.84], [0.568, 2.601, 8.907], [8.214, 4.616, 13.539], [9.346, 1.275, 5.542], [3.706, 0.782, 11.624], [1.461, 1.271, 8.915], [9.196, 4.045, 5.674], [5.38, 5.723, 12.933], [5.257, 5.546, 9.589], [0.519, 8.519, 12.011], [6.15, 9.936, 8.486], [1.002, 10.329, 8.334], [8.847, 3.108, 13.654], [3.392, 6.002, 7.716], [3.493, 7.612, 7.992], [5.85, 4.386, 10.574], [0.441, 7.893, 6.039], [5.853, 1.203, 6.524], [0.282, 7.858, 7.681], [1.754, 5.787, 7.782], [6.083, 5.442, 6.981], [8.188, 7.255, 14.215], [5.071, 0.307, 10.83], [0.398, 6.431, 8.491], [9.341, 2.633, 6.463], [9.967, 6.172, 12.508], [3.232, 2.098, 10.77], [2.081, 8.043, 5.768], [0.166, 2.857, 7.365], [4.703, 9.292, 6.358], [2.392, 3.412, 10.99], [6.062, 10.117, 6.87], [10.09, 9.16, 5.458], [1.511, 3.778, 12.32], [6.029, 2.026, 8.985], [2.438, 5.022, 12.905], [9.2, 10.286, 6.234], [0.861, 9.399, 9.64], [1.476, 3.716, 9.694], [0.926, 9.853, 11.184], [9.614, 5.577, 7.896], [10.275, 0.46, 11.466], [5.275, 4.317, 12.101], [9.713, 2.373, 9.781], [6.267, 6.156, 8.424], [7.499, 6.575, 11.787], [4.55, 5.86, 6.515], [3.839, 1.222, 13.137], [10.116, 6.56, 5.528], [7.469, 5.895, 6.208], [5.995, 3.833, 6.985], [8.076, 2.392, 7.443], [6.244, 0.57, 9.717], [5.856, 8.27, 13.018], [9.087, 5.544, 6.319], [9.069, 1.446, 10.955], [3.85, 4.76, 8.686], [2.459, 10.235, 11.521], [3.032, 5.073, 14.338], [5.1, 6.844, 10.616], [0.574, 6.947, 11.663], [6.465, 2.39, 7.467], [8.694, 2.388, 12.205], [0.434, 6.589, 10.08], [8.456, 6.165, 13.069], [6.244, 6.908, 19.494], [6.274, 8.26, 17.97], [4.568, 0.328, 21.532], [8.06, 1.59, 23.111], [5.93, 7.716, 15.924], [0.908, 5.734, 19.381], [1.674, 9.47, 15.781], [6.306, 2.741, 23.54], [2.762, 4.393, 19.815], [8.596, 0.474, 16.156], [9.806, 4.176, 22.009], [9.898, 9.521, 19.692], [4.567, 5.578, 21.527], [9.813, 0.3, 23.485], [1.056, 0.334, 21.528], [4.562, 6.838, 23.108], [8.056, 9.705, 17.76], [1.504, 0.69, 14.628], [9.815, 7.991, 23.538], [8.063, 8.306, 21.725], [4.564, 8.305, 21.72], [5.337, 10.118, 17.602], [6.189, 4.466, 19.797], [4.56, 1.59, 23.111], [6.336, 9.568, 19.847], [4.402, 5.915, 19.435], [9.672, 1.542, 19.556], [7.938, 0.515, 19.397], [7.893, 1.707, 17.583], [1.057, 1.591, 23.11], [8.038, 7.143, 17.768], [1.057, 3.058, 21.719], [1.059, 6.841, 23.105], [2.91, 10.078, 19.931], [1.996, 6.413, 12.23], [2.698, 3.343, 17.873], [6.316, 0.3, 23.483], [4.56, 3.052, 21.716], [2.809, 5.548, 23.471], [9.812, 9.428, 22.012], [8.055, 5.584, 21.528], [2.808, 4.171, 22.006], [8.057, 3.057, 21.721], [1.051, 5.581, 21.525], [9.69, 6.857, 19.657], [4.189, 4.832, 17.686], [4.346, 7.476, 17.949], [9.795, 3.036, 18.22], [2.591, 6.96, 19.51], [2.81, 7.988, 23.537], [2.478, 2.645, 15.862], [4.74, 0.471, 19.393], [9.838, 4.323, 19.915], [6.31, 5.549, 23.484], [2.592, 7.731, 16.001], [6.31, 7.99, 23.542], [9.682, 8.232, 18.067], [6.315, 9.424, 22.014], [8.068, 0.333, 21.53], [1.07, 0.275, 19.424], [7.978, 5.718, 19.38], [6.308, 4.175, 22.011], [4.185, 2.074, 18.317], [9.807, 2.742, 23.538], [2.81, 0.299, 23.479], [8.061, 6.838, 23.112], [2.809, 2.74, 23.536], [6.359, 1.671, 19.651], [0.816, 7.11, 17.778], [1.062, 8.308, 21.714], [9.806, 5.55, 23.481], [2.813, 9.424, 22.012], [1.719, 9.542, 17.787], [5.732, 3.129, 13.0], [1.437, 1.986, 18.619], [0.837, 2.202, 15.256], [10.33, 3.133, 14.224], [6.166, 3.268, 17.906], [6.827, 8.3, 14.524], [0.868, 4.367, 17.79], [8.2, 4.294, 17.963], [5.313, 10.467, 15.887], [4.485, 6.004, 15.741], [6.163, 2.924, 14.695], [10.182, 1.786, 16.52], [5.906, 4.256, 15.781], [7.87, 2.249, 14.706], [5.148, 1.674, 15.441], [2.527, 7.804, 17.86], [3.621, 10.186, 15.487], [3.344, 1.334, 14.806], [6.949, 10.002, 15.179]]}, "structure_after_r2SCAN": {"cell_angstrom": [10.5, 10.5, 29.0], "elements": "O O Si O O O O Si Si O O Si O O O Si O O Si Si Si O O Si O O O Si O O Si Si O O O O O Si Si O O O Si Si O O Si O O Si O O O O O O O O O Si O Si Si O O O O Si Si O O Si O Hf O Hf O Hf Hf O O Hf Hf O O O O Hf O O O O O O O Hf O Hf O Hf O Hf O O Hf O O Hf O O O Hf O Hf O O O O O Hf O O O Hf O O O O Hf Hf O Hf Hf Hf O O O Hf O O O O O Hf O O O Al O Gd Al O O Al Gd Al O O O O Al O Al O", "tags": "01110100010100111001001000001100110001001010111011101010000110101111011111221112112122221122211211111212211122222222111112111212122112122221122211111111111111111111", "positions_angstrom": [[2.293, 9.936, 7.434], [7.755, 0.57, 10.355], [5.81, 6.874, 11.986], [3.511, 4.35, 11.644], [10.026, 10.475, 7.639], [9.841, 9.085, 15.985], [7.614, 9.796, 6.33], [3.198, 8.731, 6.84], [0.568, 2.601, 8.907], [8.11, 4.489, 13.483], [9.346, 1.275, 5.542], [3.686, 0.687, 11.562], [1.461, 1.271, 8.915], [9.196, 4.045, 5.674], [5.259, 5.588, 12.902], [5.23, 5.494, 9.558], [0.519, 8.437, 12.0], [6.15, 9.936, 8.486], [1.002, 10.329, 8.334], [8.692, 2.965, 13.614], [3.392, 6.002, 7.716], [3.493, 7.612, 7.992], [5.789, 4.322, 10.538], [0.441, 7.893, 6.039], [5.853, 1.203, 6.524], [0.282, 7.858, 7.681], [1.754, 5.787, 7.782], [6.083, 5.442, 6.981], [8.039, 7.116, 14.138], [5.09, 0.261, 10.822], [0.398, 6.431, 8.491], [9.341, 2.633, 6.463], [9.837, 6.11, 12.44], [3.234, 1.998, 10.687], [2.081, 8.043, 5.768], [0.166, 2.857, 7.365], [4.703, 9.292, 6.358], [2.372, 3.29, 10.925], [6.062, 10.117, 6.87], [10.09, 9.16, 5.458], [1.413, 3.56, 12.225], [6.029, 2.026, 8.985], [2.282, 4.803, 12.873], [9.2, 10.286, 6.234], [0.826, 9.37, 9.611], [1.507, 3.711, 9.632], [0.906, 9.776, 11.166], [9.614, 5.577, 7.896], [10.256, 0.388, 11.449], [5.175, 4.194, 12.045], [9.729, 2.344, 9.785], [6.267, 6.156, 8.424], [7.36, 6.423, 11.72], [4.55, 5.86, 6.515], [3.718, 1.116, 13.083], [10.116, 6.56, 5.528], [7.469, 5.895, 6.208], [5.995, 3.833, 6.985], [8.076, 2.392, 7.443], [6.248, 0.559, 9.707], [5.7, 8.156, 12.913], [9.087, 5.544, 6.319], [9.064, 1.384, 10.92], [3.85, 4.76, 8.686], [2.461, 10.123, 11.428], [2.861, 4.73, 14.3], [4.963, 6.758, 10.578], [0.505, 6.858, 11.667], [6.465, 2.39, 7.467], [8.599, 2.308, 12.133], [0.42, 6.554, 10.074], [8.329, 6.026, 12.998], [5.944, 6.427, 19.291], [6.005, 7.84, 17.825], [4.273, -0.172, 21.31], [7.765, 1.09, 22.889], [5.709, 7.492, 15.763], [0.617, 5.287, 19.177], [1.446, 9.122, 15.589], [6.011, 2.241, 23.318], [2.47, 3.935, 19.625], [8.396, 0.063, 16.013], [9.512, 3.676, 21.787], [9.627, 9.034, 19.475], [4.273, 5.078, 21.305], [9.518, -0.201, 23.263], [0.762, -0.167, 21.306], [4.267, 6.337, 22.886], [7.804, 9.24, 17.558], [1.29, 0.377, 14.452], [9.521, 7.491, 23.316], [7.769, 7.806, 21.503], [4.27, 7.805, 21.498], [5.082, 9.704, 17.445], [5.911, 3.991, 19.604], [4.266, 1.09, 22.889], [6.056, 9.079, 19.644], [4.121, 5.456, 19.242], [9.395, 1.045, 19.359], [7.655, 0.04, 19.205], [7.668, 1.249, 17.426], [0.763, 1.091, 22.888], [7.728, 6.684, 17.589], [0.762, 2.557, 21.497], [0.765, 6.341, 22.883], [2.615, 9.588, 19.729], [1.87, 6.236, 12.276], [2.414, 2.914, 17.756], [6.022, -0.2, 23.261], [4.265, 2.552, 21.494], [2.515, 5.048, 23.248], [9.518, 8.928, 21.79], [7.761, 5.083, 21.306], [2.514, 3.671, 21.784], [7.763, 2.556, 21.499], [0.757, 5.081, 21.303], [9.393, 6.378, 19.43], [3.933, 4.36, 17.526], [4.077, 7.02, 17.728], [9.525, 2.576, 18.058], [2.316, 6.493, 19.283], [2.516, 7.488, 23.314], [2.254, 2.29, 15.743], [4.437, 0.012, 19.214], [9.566, 3.85, 19.717], [6.016, 5.048, 23.262], [2.315, 7.391, 15.792], [6.016, 7.49, 23.32], [9.387, 7.75, 17.866], [6.021, 8.923, 21.792], [7.773, -0.167, 21.308], [0.778, -0.185, 19.224], [7.674, 5.243, 19.177], [6.014, 3.675, 21.789], [3.853, 1.607, 18.194], [9.513, 2.242, 23.316], [2.516, -0.201, 23.257], [7.767, 6.338, 22.89], [2.514, 2.24, 23.314], [6.073, 1.173, 19.456], [0.543, 6.676, 17.584], [0.768, 7.808, 21.492], [9.512, 5.049, 23.258], [2.519, 8.924, 21.789], [1.467, 9.137, 17.586], [5.607, 2.948, 12.873], [1.139, 1.541, 18.45], [0.622, 1.872, 15.118], [10.179, 2.955, 14.181], [5.871, 2.783, 17.698], [6.639, 8.097, 14.416], [0.586, 3.923, 17.617], [7.936, 3.827, 17.788], [5.09, 10.131, 15.756], [4.32, 5.67, 15.645], [5.967, 2.6, 14.558], [9.949, 1.388, 16.332], [5.726, 3.942, 15.627], [7.69, 2.04, 14.57], [4.968, 1.37, 15.393], [2.241, 7.388, 17.654], [3.404, 9.869, 15.324], [3.122, 1.032, 14.712], [6.738, 9.783, 15.02]]}, "run_times": ["melt and quench of 2 cells with the learned potential PET-MAD, 64 runs (164 atoms): 2,095 to 5,584 s each on 4 vCPUs (AMD EPYC, Intel Xeon).", "r²SCAN relaxation in VASP, 128 runs (164 atoms): 663 to 18,390 s each on 16 vCPUs (AMD EPYC, Intel Xeon).", "HSE06 single point in VASP, 4 runs (164 atoms): 1,049 to 1,639 s each on 16 vCPUs (AMD EPYC, Intel Xeon)."]}